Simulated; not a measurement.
{"formula": "PbB2S4", "space_group": "Cccm", "property": "refractive index and optical absorption", "method": {"name": "r²SCAN with spin–orbit coupling, by independent particles, with the shift that would give HSE06's gap without the coupling, and without excitons, local fields or phonons", "program": "dft", "known_error": "In our tests it missed 15 measured gaps of compounds of Tl, Pb or Bi by 0.4 eV on average, mostly too low, and eight refractive indices were 4% too high."}, "notes": ["Each transition is smeared by 0.1 eV, which limits how well an onset is placed.", "The remaining notes are on the crystal's structure and ground state.", "The gap in r²SCAN is typically 20 to 30% too narrow, by our tests.", "With spin–orbit coupling a gap in r²SCAN is usually too narrow, so it needn't be nearer the real one than the gap without."], "structure": {"cell": {"a": 5.177, "b": 10.234, "c": 10.254}, "sites": [["Pb", "4a", 0, 0, 0.25], ["B", "8l", 0.0003, 0.2538, 0], ["S", "8k", 0.25, 0.25, 0.1401], ["S", "8l", 0.2447, 0.89, 0]], "relaxed_in": "r²SCAN", "starting_structure": "a calculated one from the Alexandria database"}, "values": {"refractive_index_at_long_wavelengths": 2.65, "electronic_permittivity": 7.02, "refractive_index_at_589_nm": 2.9, "refractive_index_at_589_nm_by_polarisation": {"along a": 2.78, "along b": 2.96, "along c": 2.95}, "birefringence_at_long_wavelengths": 0.099, "birefringence_at_589_nm": 0.182, "abbe_number": null, "onset_of_direct_absorption_at_1_per_μm_eV": 2.79, "onset_above_band_gap_eV": 0.38, "onset_of_direct_absorption_at_10_per_μm_eV": 3.03, "direct_absorption_at_589_nm_per_μm": 0, "efficiency_of_an_ideal_solar_cell_0.5_μm_thick_by_direct_absorption_percent": 7.1}, "ground_state": {"method": "r²SCAN", "program": "dft", "energy_above_hull_meV_per_atom": 17, "magnetic_order": "none"}, "notes_on_the_results": {"notes": ["Every transition is moved up by 0.49 eV, which without the coupling would make the least direct gap 2.94 eV, as in HSE06. The coupling narrows r²SCAN's least direct gap by 0.41 eV, to 2.04 eV, which the shift makes 2.53 eV. It narrows r²SCAN's band gap by 0.40 eV, and the same change turns the 2.81 eV in HSE06 into 2.41 eV.", "Some polarisation reaches 1 per μm at 2.74 eV, and at 2.88 eV all of them do, a spread of 0.14 eV. By axis, it is first reached at 2.88 eV along a, 2.85 eV along b and 2.74 eV along c.", "Up to 10 eV, the mean ε₂, smoothed by 0.1 eV, has peaks of 8.3 at 3.5 eV, 6.9 at 4.7 eV and 7.6 at 6.1 eV.", "The mean index rises by 0.2736 from 656 to 486 nm, for an Abbe number of 6.9, which doesn't count, since the crystal absorbs at or near those wavelengths.", "Sunlight (AM1.5G) offers 7.4 mA/cm² above the band gap of 2.41 eV, of which a film 500 nm thick on a mirror, with no reflection at its front, absorbs 3.7 by direct transitions. With only the radiative loss of a perfect absorber with that gap, a film's efficiency would be 7.1%.", "Without the coupling, by the same functional and shift, absorption would reach 1 per μm at 3.34 eV, which is 0.53 eV above its band gap of 2.81 eV; the index at 589 nm would be 2.76; the Abbe number would be 11.5; a film's efficiency would be 2.0%.", "The remaining notes are on the crystal's structure and ground state.", "The crystal lies 17 meV per atom above another structure of this formula, one built by analogy with a form of SrB₂S₄, in space group P2_1/c."]}, "run_times": {"this_property": ["r²SCAN single point, 2 runs (14 atoms): 8 s (48 k-points) and 15 s (144 k-points) on 4 vCPUs (Intel Xeon).", "HSE06 single point with band energies (14 atoms, 75 k-points, bands at 7 k-points): 17 s on 16 vCPUs (AMD EPYC).", "r²SCAN+SOC single point with band energies (14 atoms, 48 k-points, with a search for the band edges over many further k-points): 9 s on 16 vCPUs (Intel Xeon).", "r²SCAN+SOC single point with independent-particle optics (14 atoms, 75 k-points, 4,800-point k-mesh for the optics, 194 bands): 17 min on 16 vCPUs (Intel Xeon).", "r²SCAN single point with independent-particle optics (14 atoms, 75 k-points, 4,800-point k-mesh for the optics, 97 bands): 6.2 min on 16 vCPUs (Intel Xeon).", "r²SCAN single point with independent-particle optics (14 atoms, 81 k-points, 97 bands, k·p interpolation between the k-points): 71 s on 4 vCPUs (Intel Xeon).", "Together these used 6.5 vCPU-hours."]}}